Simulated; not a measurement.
{"formula": "Ba4AgF10", "space_group": "R-3m", "property": "phonon spectrum", "method": {"name": "harmonic phonons by finite displacements in r²SCAN", "program": "Our DFT code for the forces and phonopy 4.13 for the interpolation, with our own scripts for the force constants and sums", "known_error": "In our tests of r²SCAN, 11 of 136 crystals with a measured structure had an imaginary mode, and in 7 crystals whose lowest mode was at 20i to 73i cm⁻¹, VASP's lay within 9 cm⁻¹ of it."}, "notes": ["The force constants are from frozen waves at 4 distinct wavevectors, on a superlattice that is at least 8 Å across.", "The zone's boundary is listed only where a wave doubles the cell.", "The dispersion's lines are in the reciprocal axes of the conventional cell, and run from Γ up to the wave that doubles the primitive cell. A point with * is interpolated, which is least sure for the lowest branches, and can make a real mode imaginary. On a superlattice under 10 Å across, a low mode with * can be off by half or more, as one was in our test of HfVGe. Without the LO–TO splitting, its longitudinal modes may be too low at ζ = 0, and any interpolated point is less sure.", "A negative frequency is an imaginary one.", "Wavevectors q are in the reciprocal axes of the conventional cell.", "The remaining notes are on the crystal's structure and ground state.", "r²SCAN can choose the wrong magnetic order, or give one to a crystal that really has none."], "caution": "Some of these results are doubtful; see the notes after them.", "structure": {"cell": {"a": 4.363, "c": 50.384}, "sites": [["Ag", "3a", 0, 0, 0], ["Ba", "6c", 0, 0, 0.2023], ["Ba", "6c", 0, 0, 0.3928], ["F", "6c", 0, 0, 0.0414], ["F", "6c", 0, 0, 0.149], ["F", "6c", 0, 0, 0.2559], ["F", "6c", 0, 0, 0.3427], ["F", "6c", 0, 0, 0.4466]], "relaxed_in": "r²SCAN", "starting_structure": "a calculated one from the Alexandria database"}, "values": {"has_imaginary_modes": true, "most_imaginary_frequency_cm-1": -185, "most_imaginary_at": "q = (1/2, 0, 1/2)", "highest_frequency_cm-1": 458, "optical_frequencies_at_gamma_cm-1": [39, 39, 41, 41, 62, 62, 66, 66, 77, 81, 81, 83, 137, 151, 167, 167, 190, 190, 196, 196, 197, 209, 209, 210, 210, 219, 227, 231, 231, 236, 237, 237, 244, 244, 254, 254, 256, 273, 303, 314, 397, 440], "frequencies_at_zone_boundary_cm-1": {"q = (1/2, 0, 1/2)": [-185, -45, 52, 63, 72, 74, 84, 89, 90, 90, 96, 107, 121, 142, 146, 151, 155, 158, 177, 178, 183, 184, 188, 191, 197, 199, 199, 223, 225, 226, 226, 230, 231, 232, 233, 234, 251, 251, 265, 295, 301, 306, 315, 355, 390], "q = (0, 1/2, 1)": [-185, -45, 52, 68, 71, 72, 82, 83, 93, 94, 95, 107, 124, 142, 146, 147, 158, 160, 171, 181, 182, 184, 188, 191, 198, 199, 205, 215, 223, 226, 229, 231, 232, 232, 234, 235, 251, 251, 265, 295, 301, 307, 315, 355, 390], "q = (0, 0, 3/2)": [20, 20, 21, 21, 39, 42, 52, 52, 58, 58, 66, 66, 81, 81, 111, 121, 157, 167, 167, 190, 190, 196, 196, 207, 207, 207, 212, 212, 224, 225, 229, 229, 238, 241, 241, 241, 241, 254, 254, 257, 273, 301, 316, 382, 458]}, "dispersion_cm-1": {"(ζ, 0, 0)": {"ζ = 0": [0, 0, 0, 39, 39, 41, 41, 62, 62, 66, 66, 77, 81, 81, 83, 137, 151, 167, 167, 190, 190, 196, 196, 197, 209, 209, 210, 210, 219, 227, 231, 231, 236, 237, 237, 244, 244, 254, 254, 256, 273, 303, 314, 397, 440], "ζ = 1/2*": [-185, -45, 52, 64, 70, 76, 81, 88, 91, 92, 96, 107, 121, 142, 146, 150, 156, 159, 175, 180, 183, 184, 188, 191, 198, 199, 200, 221, 223, 225, 229, 230, 231, 232, 233, 235, 251, 251, 265, 295, 301, 306, 315, 355, 390], "ζ = 3/4*": [-132, -52, 46, 49, 55, 56, 69, 75, 76, 85, 86, 100, 105, 109, 125, 131, 146, 179, 184, 186, 192, 195, 201, 203, 207, 208, 212, 219, 219, 223, 226, 227, 236, 238, 239, 245, 253, 256, 256, 278, 283, 289, 296, 367, 422], "ζ = 3/2": [-185, -45, 52, 68, 71, 72, 82, 83, 93, 94, 95, 107, 124, 142, 146, 147, 158, 160, 171, 181, 182, 184, 188, 191, 198, 199, 205, 215, 223, 226, 229, 231, 232, 232, 234, 235, 251, 251, 265, 295, 301, 307, 315, 355, 390]}, "(ζ, ζ, 0)": {"ζ = 0": [0, 0, 0, 39, 39, 41, 41, 62, 62, 66, 66, 77, 81, 81, 83, 137, 151, 167, 167, 190, 190, 196, 196, 197, 209, 209, 210, 210, 219, 227, 231, 231, 236, 237, 237, 244, 244, 254, 254, 256, 273, 303, 314, 397, 440], "ζ = 1/3*": [-162, 55, 55, 80, 80, 94, 95, 97, 108, 109, 118, 122, 127, 127, 133, 135, 136, 140, 169, 169, 170, 171, 180, 180, 202, 202, 208, 211, 216, 218, 220, 221, 236, 251, 252, 260, 264, 264, 268, 291, 291, 296, 296, 352, 383], "ζ = 1/2": [-185, -45, 52, 68, 71, 72, 82, 83, 93, 94, 95, 107, 124, 142, 146, 147, 158, 160, 171, 181, 182, 184, 188, 191, 198, 199, 205, 215, 223, 226, 229, 231, 232, 232, 234, 235, 251, 251, 265, 295, 301, 307, 315, 355, 390]}, "(0, 0, ζ)": {"ζ = 0": [0, 0, 0, 39, 39, 41, 41, 62, 62, 66, 66, 77, 81, 81, 83, 137, 151, 167, 167, 190, 190, 196, 196, 197, 209, 209, 210, 210, 219, 227, 231, 231, 236, 237, 237, 244, 244, 254, 254, 256, 273, 303, 314, 397, 440], "ζ = 3/4*": [10, 10, 21, 31, 31, 48, 48, 60, 61, 61, 66, 66, 81, 81, 99, 130, 155, 167, 167, 190, 190, 196, 196, 202, 208, 208, 211, 211, 221, 226, 230, 230, 237, 238, 238, 243, 243, 254, 254, 256, 273, 301, 315, 388, 450], "ζ = 3/2": [20, 20, 21, 21, 39, 42, 52, 52, 58, 58, 66, 66, 81, 81, 111, 121, 157, 167, 167, 190, 190, 196, 196, 207, 207, 207, 212, 212, 224, 225, 229, 229, 238, 241, 241, 241, 241, 254, 254, 257, 273, 301, 316, 382, 458]}}, "density_of_states": {"bin_width_cm-1": 25, "percent_of_modes": [0, 2, 8, 10, 6, 7, 4, 12, 14, 13, 7, 6, 2, 0, 2, 2, 1, 0, 0], "percent_imaginary": 4.1}, "mean_frequency_cm-1": null, "zero_point_energy_meV_per_atom": null, "vibrational_entropy_J_per_K_mol_atoms": null, "isochoric_heat_capacity_J_per_K_mol_atoms": null}, "ground_state": {"method": "r²SCAN", "program": "our DFT code", "energy_above_hull_meV_per_atom": 55, "magnetic_order": "ferromagnetic", "kind_of_order_is_decided_in_this_method": false}, "notes_on_the_results": {"notes": ["With so small a gap the electrons are smeared by 0.15 eV, as a metal's are, which can put some of them across it.", "The band gap in r²SCAN is too small for Born charges, so the LO–TO splitting is left out near Γ, and the top of each band of modes may be too low. So may the highest frequency, and any gap between the bands may be too wide or not be real.", "There are imaginary modes at 2 of the 4 wavevectors that were calculated. The lowest calculated mode is 185i cm⁻¹ at q = (1/2, 0, 1/2). It has 100% of its kinetic energy on F, and moves the atoms mostly perpendicular to c. F moves furthest. So the crystal would distort at 0 K, unless zero-point motion prevents it. Heat can make such a structure stable, which harmonic phonons can't show.", "The sums over the modes don't count as values, since they need every mode to be real. With every imaginary mode, which is 4.1% of all, taken as a real one of the same size, the sums over the zone give a mean frequency of 184 cm⁻¹, a zero-point energy of 34.3 meV per atom, and at 298 K an entropy of 32.2 and a heat capacity of 23.1 J/(K·mol of atoms). The lowest gap in the spectrum runs from 316 to 352 cm⁻¹.", "The forces are those of its calculated ferromagnetic order at 0 K.", "The remaining notes are on the crystal's structure and ground state.", "The magnetic order is undecided, since the lowest states are too close to rank with confidence.", "Without a U, the gap in r²SCAN of a compound with moments on an open d shell can be several times too narrow."]}, "run_times": {"this_property": ["Our DFT code, r²SCAN single point, 57 runs (spin-polarised): from 13 s (15 atoms, 200 k-points) to 1.7 min (30 atoms, 100 k-points) on 16 vCPUs (AMD EPYC), summing to 62 min.", "phonopy, phonon spectrum and thermal properties from given force constants (15 atoms): 2 s on 4 vCPUs (Intel Xeon).", "phonopy, phonon density of states from given force constants (15 atoms): 1 s on 4 vCPUs (Intel Xeon).", "phonopy, phonon dispersion from given force constants (15 atoms): 1 s on 4 vCPUs (Intel Xeon).", "Together these used 17 vCPU-hours."]}}